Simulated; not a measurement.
{"reaction": "PEt3 → PHEt2 + C2H4", "what": "β-Hydride elimination from Et in triethylphosphine, in the gas", "ligands": {"Et": "ethyl"}, "about": "Each species is calculated as one uncharged molecule in vacuum, in its lowest form found, whatever its form in a real solid, liquid or vapour. Molecules are chosen to fill series, and some have never been made.", "series": ["β-Hydride elimination from Et in MEt3, in the gas", "β-Hydride elimination from X in PX3, in the gas"], "method": {"program": "The DFT code, in Gaussian basis sets, with all electrons and scalar relativity (X2C).", "structures": "Shapes, conformers and spins were searched with the learned potential OrbMol-v2. The lowest few of each spin were then relaxed in PBE0-D3(BJ), which also gave the harmonic vibrations. That used x2c-TZVPPall on C and H, and the energies' basis on other atoms.", "energies": "Single points on those structures, each with a search for lower electronic states, in x2c-TZVPPall (quadruple zeta from K on) with added diffuse functions, and with no counterpoise correction. Open shells are unrestricted, and so is a singlet where that lowers it. Each species has the spin that is lowest in ωB97M-V, which is the main method. ωB97M(2) is a double hybrid.", "CCSD(T)": "On restricted Hartree–Fock orbitals, in x2c-TZVPPall, plus MP2's change on going to x2c-QZVPPall with added diffuse functions. Hf to Hg instead have cc-pwCVTZ-PP and cc-pwCVQZ-PP, with core potentials. The valence is correlated, with any shells just under it, and the rest is frozen. It isn't extrapolated to a complete basis.", "thermal_terms": "An ideal gas at 1 bar, of rigid rotors with PBE0-D3(BJ)'s unscaled harmonic vibrations. The entropy of modes under about 100 cm⁻¹ is damped by Grimme's formula. Only one conformer counts, so entropies and free energies of floppy molecules are rough. All the methods share these terms, and the spin–orbit shift.", "charges_and_bond_orders": "Intrinsic charges and spin populations come from the DFT code's own form of intrinsic atomic orbitals, and bond orders are Wiberg–Mayer indices in similar orbitals.", "spin_orbit_coupling": "Only degenerate radicals' first-order lowering is counted, from their PBE0 orbitals, or for a free atom from the DFT code's built-in PBE atom."}, "check_against_measurements": "This kind of step is unchecked, as the check had no such case. On 16 measured enthalpies of reductive elimination (of H2, CH4, SiH4 or a halogen, mostly from groups 13 and 14), ωB97M-V is off by a mean of 11 kJ/mol (3.7%), and passes the marks that were set beforehand.", "check_of_the_search": "Of 139 random reactions that were searched again, with 2.5 times the effort and other random starts, 0 of 263 species and 2 of 32 saddles came out over 4 kJ/mol lower. The largest fall in a barrier was 41 kJ/mol (13%). The reaction enthalpies moved by a mean of 0.1 kJ/mol (0.04%). That leaves out 1 whose repeat hadn't ended.", "products_less_reactants": {"enthalpy_at_298_K_kJ_per_mol": {"ωB97M-V": 115.5, "PBE0-D3(BJ)": 128.6, "r²SCAN-D4": 119.7, "ωB97M(2)": 117.1, "CCSD(T)": 111.6}, "agreement": "The 5 values agree on its sign. They span 17 kJ/mol, or 15% of ωB97M-V's.", "its_parts_kJ_per_mol": {"ωB97M-V electronic energy": 129.6, "spin–orbit shift": 0.0, "PBE0-D3(BJ) zero-point energy": -16.2, "heating to 298 K": 2.1}, "PBE0-D3(BJ)_entropy_at_298_K_J_per_mol_K": 164, "ωB97M-V_Gibbs_energy_at_1_bar_kJ_per_mol": {"298 K": 67, "500 K": 32, "700 K": -1}, "D3(BJ)_dispersion's_part_of_PBE0's_value_kJ_per_mol": 10.9}, "barrier": {"path": "One step, in the reactant's spin, in which a hydrogen moves from the ligand's β carbon to the centre, through a four-membered ring. No other mechanism was searched, and one may be faster.", "search": "It's the lowest found in 32 tries with the learned potential OrbMol-v2, refined in PBE0-D3(BJ). It was followed downhill to both sides in PBE0-D3(BJ) too.", "check_against_measurements": "This reaction counts as unchecked, as the check had too few cases like it. A check on 9 measured activation energies (of β-hydride elimination from alkyls of B, Al and Ga, and of the decay of SiH4, Si2H6 and GeH4) missed its marks, as only 5 gave a saddle in PBE0. With ωB97M-V added for such saddles, 9 of the same cases give one, and ωB97M-V is off by a mean of 10 kJ/mol (6.3%), and most on Si2H6, whose saddle lies under its products. Its changes between like molecules are 83% off, and too few are clear for a verdict.", "from_the_separate_reactants_to_the_saddle_without_tunnelling": {"enthalpy_at_298_K_kJ_per_mol": {"ωB97M-V": 311.2, "PBE0-D3(BJ)": 290.0, "r²SCAN-D4": 276.2, "ωB97M(2)": 310.1, "CCSD(T)": 302.6}, "agreement": "The 5 values agree on its sign. They span 35 kJ/mol, or 11% of ωB97M-V's.", "its_parts_kJ_per_mol": {"ωB97M-V electronic energy": 330.0, "spin–orbit shift": 0.0, "PBE0-D3(BJ) zero-point energy": -19.0, "heating to 298 K": 0.1}, "PBE0-D3(BJ)_entropy_at_298_K_J_per_mol_K": 9, "ωB97M-V_Gibbs_energy_at_1_bar_kJ_per_mol": {"298 K": 308, "500 K": 307, "700 K": 305}, "D3(BJ)_dispersion's_part_of_PBE0's_value_kJ_per_mol": -0.4}, "saddle_in_PBE0-D3(BJ)": {"imaginary_wavenumber_cm⁻¹": 1259, "breaking": [{"bond": "C–H", "length_Å": 1.692, "order": 0.25}, {"bond": "P–C", "length_Å": 2.143, "order": 0.68}], "forming": [{"bond": "P–H", "length_Å": 1.561, "order": 0.7}], "moving_hydrogen's_intrinsic_charge_e": 0.06, "centre's_intrinsic_charge_e": 0.56, "atoms_Å": "P 0.000 0.000 0.000; C 1.081 0.619 -2.238; C 1.134 -0.682 -1.685; H 0.449 1.259 -0.805; H 0.365 0.852 -3.014; H 1.966 1.242 -2.202; H 0.523 -1.471 -2.110; H 2.069 -1.046 -1.278; C 0.284 -0.296 2.798; C -0.737 -0.453 1.686; H 1.179 -0.890 2.599; H -0.115 -0.612 3.765; H 0.603 0.744 2.895; H -1.631 0.146 1.879; H -1.070 -1.494 1.598; C -2.534 1.090 -0.663; C -1.606 -0.088 -0.920; H -2.777 1.205 0.395; H -3.476 0.967 -1.201; H -2.074 2.020 -1.001; H -2.088 -1.028 -0.636; H -1.383 -0.148 -1.984"}}, "rates": {"method": "Transition-state theory for this one path, with no tunnelling or recrossing. It's capped where the step or its reverse would outrun the collisions of hard spheres 5 Å across. It's the forward rate alone, in the high-pressure limit, so a small molecule at a reactor's pressure can be far slower, and a surface far faster. The rates aren't checked against measurements, and an error of 10 kJ/mol changes one 8-fold at 300 °C. The methods share their entropies, whose error can be tenfold too, and isn't in the spread.", "200 °C": {"log10_of_the_rate_per_s": {"ωB97M-V": -20.9, "PBE0-D3(BJ)": -18.6, "r²SCAN-D4": -17.0, "ωB97M(2)": -20.8, "CCSD(T)": -20.0}, "spread_across_methods_in_powers_of_ten": 3.9, "in_ωB97M-V": {"set_by": "the saddle", "ΔH_kJ_per_mol": 312, "log10_of_the_prefactor_of_exp(−ΔH/RT)_per_s": 13.5}}, "300 °C": {"log10_of_the_rate_per_s": {"ωB97M-V": -14.8, "PBE0-D3(BJ)": -12.9, "r²SCAN-D4": -11.6, "ωB97M(2)": -14.7, "CCSD(T)": -14.0}, "spread_across_methods_in_powers_of_ten": 3.2, "in_ωB97M-V": {"set_by": "the saddle", "ΔH_kJ_per_mol": 312, "log10_of_the_prefactor_of_exp(−ΔH/RT)_per_s": 13.6}}, "400 °C": {"log10_of_the_rate_per_s": {"ωB97M-V": -10.5, "PBE0-D3(BJ)": -8.9, "r²SCAN-D4": -7.8, "ωB97M(2)": -10.5, "CCSD(T)": -9.9}, "spread_across_methods_in_powers_of_ten": 2.7, "in_ωB97M-V": {"set_by": "the saddle", "ΔH_kJ_per_mol": 312, "log10_of_the_prefactor_of_exp(−ΔH/RT)_per_s": 13.7}}}, "species": [{"species": "PEt3", "name": "triethylphosphine", "formula": "C6H15P", "spin": "singlet", "starts_relaxed": {"by the learned potential": 32, "by DFT, until clearly higher": 3}, "in_PBE0-D3(BJ)": {"bonds_to_the_centre": [{"ligand": "Et", "count": 3, "distances_Å": {"P–C": 1.849}, "bond_order": 0.96, "relaxed_force_constant_N_per_m": 277, "ligand's_intrinsic_charge_e": -0.17}], "angles_degrees": {"C–P–C": [100]}, "centre's_charge_e": {"intrinsic": 0.52, "Bader": 1.49}, "dipole_moment_D": 1.33, "highest_filled_level_eV": -6.24, "orbital_gap_eV": 6.11, "zero_point_energy_kJ_per_mol": 522.0, "entropy_at_298_K_J_per_mol_K": 410, "strongest_harmonic_infrared_bands_[cm⁻¹,km/mol]": [[1494, 39], [3028, 74], [3047, 97], [3120, 114], [3124, 39]], "atoms_Å": "P 0.000 0.000 0.000; C 1.628 -0.401 -2.263; C 1.178 -1.050 -0.963; H 0.792 -0.248 -2.948; H 2.364 -1.021 -2.779; H 2.083 0.575 -2.077; H 0.724 -2.029 -1.152; H 2.044 -1.221 -0.318; C 0.795 -1.191 2.425; C -0.341 -1.140 1.415; H 1.710 -1.589 1.983; H 0.540 -1.829 3.274; H 1.022 -0.195 2.810; H -1.249 -0.773 1.901; H -0.568 -2.141 1.031; C -2.751 0.438 -0.415; C -1.536 -0.274 -0.992; H -3.007 0.058 0.576; H -3.627 0.301 -1.052; H -2.569 1.510 -0.320; H -1.722 -1.349 -1.088; H -1.331 0.104 -1.997"}}, {"species": "PHEt2", "name": "diethylphosphine", "formula": "C4H11P", "spin": "singlet", "starts_relaxed": {"by the learned potential": 32, "by DFT, until clearly higher": 3}, "in_PBE0-D3(BJ)": {"bonds_to_the_centre": [{"ligand": "H", "count": 1, "distances_Å": {"P–H": 1.423}, "bond_order": 0.96, "relaxed_force_constant_N_per_m": 322, "ligand's_intrinsic_charge_e": -0.03}, {"ligand": "Et", "count": 2, "distances_Å": {"P–C": 1.853}, "bond_order": 0.98, "relaxed_force_constant_N_per_m": 273, "ligand's_intrinsic_charge_e": -0.16}], "angles_degrees": {"C–P–C": [102], "C–P–H": [97]}, "centre's_charge_e": {"intrinsic": 0.34, "Bader": 1.47}, "dipole_moment_D": 1.44, "highest_filled_level_eV": -6.57, "orbital_gap_eV": 6.33, "zero_point_energy_kJ_per_mol": 371.6, "entropy_at_298_K_J_per_mol_K": 355, "strongest_harmonic_infrared_bands_[cm⁻¹,km/mol]": [[859, 18], [2366, 80], [3045, 63], [3114, 54], [3124, 53]], "atoms_Å": "P 0.000 0.000 0.000; H 0.665 1.258 -0.014; C -2.696 -0.454 0.592; C -1.714 0.657 0.253; H -2.675 -1.244 -0.162; H -2.463 -0.913 1.555; H -3.718 -0.074 0.651; H -1.731 1.436 1.017; H -1.994 1.132 -0.691; C 0.258 0.512 2.829; C 0.495 -0.492 1.715; H 0.635 0.138 3.784; H -0.804 0.726 2.960; H 0.761 1.459 2.619; H 1.557 -0.745 1.644; H -0.015 -1.436 1.928"}}, {"species": "C2H4", "name": "ethylene", "formula": "C2H4", "smiles": "C=C", "spin": "singlet"}], "run_times": ["search over shapes, conformers and spins, with the learned potential OrbMol-v2, 3 runs (6 to 22 atoms): 14 to 68 s each on 4 vCPUs (AMD EPYC).", "PBE0-D3(BJ) relaxations and vibrations, in the DFT code (22 atoms): 55 s on 8 vCPUs (AMD EPYC).", "single points in four functionals, with PBE0's charges and bond orders, in the DFT code, 2 runs (22 atoms): 59 to 75 s each on 8 vCPUs (AMD EPYC).", "PBE0-D3(BJ) relaxations and vibrations, in the DFT code, 2 runs (6 to 16 atoms): 10 to 57 s each on 4 vCPUs (AMD EPYC).", "single points in four functionals, with PBE0's charges and bond orders, in the DFT code, 2 runs (6 to 16 atoms): 17 to 62 s each on 4 vCPUs (AMD EPYC).", "CCSD(T) in a triple-zeta basis, and MP2 in a quadruple-zeta one, in the DFT code, 3 runs (16 to 22 atoms): 32 to 247 s each on 16 vCPUs (AMD EPYC).", "CCSD(T) in a triple-zeta basis, and MP2 in a quadruple-zeta one, in the DFT code (6 atoms): 5 s on 4 vCPUs (AMD EPYC).", "search for the saddle point, with the learned potential OrbMol-v2 (22 atoms): 467 s on 4 vCPUs (AMD EPYC).", "PBE0-D3(BJ) saddle search and vibrations, in the DFT code (22 atoms): 150 s on 8 vCPUs (AMD EPYC)."]}